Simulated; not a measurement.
{"formula": "ScAgGe", "space_group": "P-62m", "property": "plasma frequency and Fermi velocity", "method": {"name": "r²SCAN", "program": "The DFT code and BoltzTraP2 26.3.1", "known_error": "In our tests on 28 metals, its plasma frequencies missed the measured ones by 13% in the median and were mostly too high, most of all in the magnets Fe and FeSn, at 1.7 and 2.6 times the measured."}, "notes": ["BoltzTraP2 interpolated the bands from 680 irreducible k-points. The sums over the Fermi surface are at 300 K, without spin–orbit coupling. The plasma frequency is Drude's, unscreened. All electrons are taken to have one mean free path λ, which isn't calculated. Correlations that make electrons heavier are left out."], "caution": "Some of these results are doubtful; see the notes after them.", "structure": {"cell": {"a": 6.886, "c": 4.027}, "sites": [["Sc", "3f", 0.4162, 0, 0], ["Ag", "3g", 0.746, 0, 0.5], ["Ge", "1a", 0, 0, 0], ["Ge", "2d", "1/3", "2/3", 0.5]], "relaxed_in": "r²SCAN", "starting_structure": "a calculated one from the Materials Project"}, "values": {"plasma_frequency_eV": 1.34, "rms_fermi_velocity_1e5_m_per_s": 2.96, "resistivity_times_mean_free_path_1e-16_ohm_m2": 90.3, "lowest_plasma_frequency_eV": 0.95, "highest_plasma_frequency_eV": 1.89, "resistivity_times_mean_free_path_along_best_axis_1e-16_ohm_m2": 48.1, "resistivity_times_mean_free_path_along_worst_axis_1e-16_ohm_m2": 161}, "ground_state": {"method": "r²SCAN", "program": "dft", "energy_above_hull_meV_per_atom": 0, "magnetic_order": "none"}, "notes_on_the_results": {"notes": ["The plasma frequency is 0.95 eV in the ab plane and 1.89 along c, with a root mean square of 1.34.", "The resistivity times λ is 161 × 10⁻¹⁶ Ω m² in the ab plane and 48.1 along c, with a harmonic mean of 90.3.", "In this method it has few carriers, whose number rests on a slight overlap of the bands, so these figures are only rough."]}, "run_times": {"this_property": ["r²SCAN single point with band energies, 2 runs (9 atoms, 360 k-points): 20 s (bands at 56 k-points) and 30 s (bands at 126 k-points) on 4 vCPUs (AMD EPYC).", "r²SCAN single point with band energies, 5 runs (9 atoms, 360 k-points): from 14 s (bands at 320 k-points) to 51 s (bands at 680 k-points) on 16 vCPUs (AMD EPYC), summing to 1.8 min.", "BoltzTraP2, band interpolation and Boltzmann transport, 4 runs (9 atoms, 6 bands): from 3 s (56 irreducible k-points) to 6 s (680 irreducible k-points) on 4 vCPUs (Intel Xeon), summing to 15 s.", "Together these used 33 vCPU-minutes."]}}